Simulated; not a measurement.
{"formula": "TlBa2ReN4", "space_group": "P2_1/m", "property": "orbital make-up of the electronic states", "method": {"name": "r²SCAN, with Löwdin's projections of the states", "program": "our DFT code", "known_error": "In our tests on 61 crystals, our DFT code and VASP agreed within 0.05 eV on a centre and 1 point on a share nine times in ten, but another choice of orbitals often changes a share by 10 to 60% of itself, and typically moves a centre by 0.1 eV, or by 0.3 for an early metal's d and 0.7 for a metal's p."}, "notes": ["Our DFT code projects the states on free atoms' orbitals, made orthogonal by Löwdin's method, and our own script averages over energy, so counts and shares are approximate.", "A shell's centre is the mean energy of the middle 80% of its filled states, over all its element's atoms, and its marks are the means around their 10% and 90% points. Its count includes its share of the bonds, so a formally empty shell has one too.", "What a shell has below the lowest energy that is counted, as in the 2s bands of N, O and F, is left out, so its count can be short.", "Energies are from the valence-band top, and states are counted down to −12 eV, or −17 for Tl 6s and Ba 5p. A shell may have gaps between its marks, so its centre is a mean and needn't be a level. Weight in a distant band can pull a mark far out, and the centre too.", "The shares of the highest filled and the lowest empty state are means over any states that are degenerate with them. Those within 0.3 eV can differ, since a flatter band nearby can outweigh that state.", "The rest of the states lies in shells that aren't named, such as most elements' outer s, or in no orbital, as between the atoms. Most metals' empty p shells aren't projected on, so their neighbours' counts and shares take in part of that weight.", "The empty d shell of Ba is projected on for the shares, and not for the counts.", "The d shell of Ba is wide enough to take in part of the neighbours' states, so its weight in the filled states can be too high.", "These states are calculated without spin–orbit coupling, which would split Ba 5p, Re 5d and Tl 6p.", "The remaining notes are on the crystal's structure and ground state.", "The gap in r²SCAN is typically 20 to 30% too narrow, by our tests."], "values": {"filled_shells": {"Tl 6s": {"electrons_per_atom": 1.7, "centre_eV": -4.45, "lower_mark_eV": -7.0, "upper_mark_eV": -0.7}, "Tl 6p": {"electrons_per_atom": 1.0, "centre_eV": -2.33, "lower_mark_eV": -4.6, "upper_mark_eV": -0.7}, "Ba 5p": {"electrons_per_atom": 5.9, "centre_eV": -11.95, "lower_mark_eV": -13.0, "upper_mark_eV": -11.0}, "Re 5d": {"electrons_per_atom": 4.5, "centre_eV": -3.98, "lower_mark_eV": -5.9, "upper_mark_eV": -3.3}, "N 2p": {"electrons_per_atom": 4.2, "centre_eV": -2.06, "lower_mark_eV": -4.5, "upper_mark_eV": -0.4}}, "shares_within_0.3_eV_of_the_valence_band_top_percent": {"N 2p": 79, "Tl 6s": 8, "Ba 5d": 4, "Tl 6p": 2, "Re 5d": 2, "the rest": 5}, "shares_within_0.3_eV_of_the_conduction_band_bottom_percent": {"Re 5d": 26, "Ba 5d": 23, "Tl 6p": 22, "N 2p": 17, "Tl 6s": 1, "the rest": 10}, "shares_of_the_highest_filled_state_percent": {"N 2p": 73, "Tl 6s": 13, "Ba 5d": 3, "Tl 6p": 3, "Re 5d": 2, "the rest": 5}, "shares_of_the_lowest_empty_state_percent": {"Ba 5d": 27, "Tl 6p": 22, "Re 5d": 18, "N 2p": 9, "Tl 6s": 4, "the rest": 19}}, "structure": {"cell": {"a": 6.206, "b": 6.122, "c": 8.515, "beta": 96.51}, "sites": [["Tl", "2e", 0.2436, 0.25, 0.2205], ["Ba", "2e", 0.7281, 0.25, 0.0087], ["Ba", "2e", 0.7466, 0.25, 0.5118], ["Re", "2e", 0.2741, 0.25, 0.7124], ["N", "2e", 0.0274, 0.25, 0.8027], ["N", "2e", 0.1959, 0.25, 0.4994], ["N", "4f", 0.4387, 0.0097, 0.7682]], "relaxed_in": "r²SCAN", "starting_structure": "a calculated one from the Open Quantum Materials Database"}, "ground_state": {"method": "r²SCAN", "program": "our DFT code", "energy_above_hull_meV_per_atom": 0, "magnetic_order": "none"}, "notes_on_the_results": {"notes": ["The highest energy at which Ba 5p holds most of the states is −11.18 eV, and the next band begins 0.40 eV above that."]}, "run_times": {"this_property": ["Our DFT code, r²SCAN single point with density of states, 2 runs (16 atoms, 48 k-points, 567-point k-mesh for the density of states): 38 to 45 s each on 16 vCPUs.", "Of these, the runs added for the analysis of the shells (methods run: r²SCAN) used 12 vCPU-minutes.", "Of these, the runs added for the analysis of the band edges (methods run: r²SCAN) used 10 vCPU-minutes.", "A calculation may also rest on runs that weren't added for it."]}}